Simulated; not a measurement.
{"formula": "Co2MnS4", "space_group": "Fd-3m", "property": "electric field gradients and quadrupole couplings", "method": {"name": "r²SCAN", "program": "dft", "known_error": "In our tests on 74 crystals, none a known magnet or with a U, 83 quadrupole couplings lay typically 10% from the measured ones, but small ones can be far off, and in four salts with nearly degenerate d orbitals Fe's Mössbauer splittings were mostly 1.6 to 3 times too large."}, "notes": ["The gradients are for atoms at rest. Vzz is the tensor's principal value of largest size. A coupling is the size of eQVzz/h, for the isotope's tabulated quadrupole moment Q (Stone, IAEA, INDC(NDS)-0833, 2021).", "The gradients are those of the magnetic state, whose order, uneven filling of the orbitals or slight distortion can give a site a gradient or an asymmetry that the structure's symmetry forbids. Where it makes a site's atoms differ, the largest is given. An NQR line leaves out the hyperfine field of that order, which would split it.", "The remaining notes are on the crystal's structure and ground state.", "r²SCAN can choose the wrong magnetic order, or give one to a crystal that really has none."], "caution": "The crystal's structure or ground state is in some doubt; see the notes after the results.", "structure": {"origin_choice": 2, "cell": {"a": 9.64}, "sites": [["Co", "16c", 0, 0, 0], ["Mn", "8b", 0.375, 0.375, 0.375], ["S", "32e", 0.2347, 0.2347, 0.2347]], "relaxed_in": "r²SCAN", "starting_structure": "a guess, made by putting other elements into another crystal's structure, and relaxing or resizing it with learned potentials"}, "values": {"sites": {"Co": {"Vzz_1e21_V_per_m2": -1.83, "asymmetry": 0.0, "Vzz_axis": "along ⟨111⟩", "isotope": "59Co", "quadrupole_coupling_size_MHz": 18.6, "highest_NQR_line_MHz": 3.98}, "Mn": {"Vzz_1e21_V_per_m2": 0.0}, "S": {"Vzz_1e21_V_per_m2": -0.86, "asymmetry": 0.0, "isotope": "33S", "quadrupole_coupling_size_MHz": 1.45, "highest_NQR_line_MHz": 0.723}}}, "ground_state": {"method": "r²SCAN", "program": "dft", "energy_above_hull_meV_per_atom": 11, "magnetic_order": "antiferromagnetic"}, "notes_on_the_results": {"notes": ["Among the atoms of Co, Vzz lies along 4 different directions.", "By Löwdin's projections, Co's d orbitals hold 7.75 electrons, and dxy + dx²−y² − (dxz + dyz)/2 − dz² is 0.00, with z along the axis of Vzz. These counts move charge from anions to cations, so they compare only between sites with like neighbours, and to about 0.03 electron. A positive imbalance makes Vzz more positive, but uneven p orbitals, which aren't counted, often outweigh it.", "The remaining notes are on the crystal's structure and ground state.", "Without a U, the gap in r²SCAN of a compound with moments on an open d shell can be several times too narrow."]}, "run_times": {"this_property": ["r²SCAN single point with electric field gradients (14 atoms, 6×6×6 k-mesh, spin-polarised): 52 s on 4 vCPUs (AMD EPYC).", "r²SCAN single point (14 atoms, 6×6×6 k-mesh, spin-polarised): 72 s on 4 vCPUs (AMD EPYC).", "Together these used 8.3 vCPU-minutes."]}}